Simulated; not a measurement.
{"formula": "Na2ZrGe2O7", "space_group": "P-1", "property": "infrared spectrum", "method": {"name": "r²SCAN, from the harmonic vibrations at Γ and the Born charges", "program": "dft", "known_error": "In our tests of r²SCAN on 200 measured infrared and Raman lines of 41 crystals, half of the frequencies were within 1.6% and nine in ten within 7%, soft ones worst, but no intensity was compared with a measurement."}, "notes": ["By symmetry, the optical modes are 36Ag, seen in Raman spectra alone; and 33Au, seen in infrared spectra alone.", "Only a few kinds of bond are examined in naming a mode's motion, so it may also stretch others.", "The lines are at their harmonic, transverse frequencies. Stability away from Γ wasn't calculated. Intensities are areas, averaged over directions and for a mole of the formula as it's written. A relative one has the largest as 100, and is null where symmetry forbids the line. Only the main shares of the kinetic energy are given.", "The remaining notes are on the crystal's structure and ground state.", "The gap in r²SCAN is typically 20 to 30% too narrow, by our tests."], "caution": "Some of these results are doubtful; see the notes after them.", "values": {"infrared_active_lines": 33, "strongest_line_cm-1": 707, "its_intensity_km_per_mol": 1250, "total_intensity_km_per_mol": 9242, "highest_polar_longitudinal_frequency_cm-1": 957, "lines": [{"frequency_cm-1": 57, "symmetry": "Ag", "relative_intensity": null, "raman_active": true, "kinetic_energy": "O 53%, Na 18%, Ge 16%"}, {"frequency_cm-1": 79, "symmetry": "Au", "relative_intensity": 6, "raman_active": false, "kinetic_energy": "Na 86%"}, {"frequency_cm-1": 80, "symmetry": "Ag", "relative_intensity": null, "raman_active": true, "kinetic_energy": "O 61%, Ge 29%"}, {"frequency_cm-1": 86, "symmetry": "Ag", "relative_intensity": null, "raman_active": true, "kinetic_energy": "Ge 36%, O 28%, Zr 19%"}, {"frequency_cm-1": 105, "symmetry": "Ag", "relative_intensity": null, "raman_active": true, "kinetic_energy": "O 37%, Ge 34%, Na 21%"}, {"frequency_cm-1": 111, "symmetry": "Ag", "relative_intensity": null, "raman_active": true, "kinetic_energy": "Na 40%, O 33%, Ge 20%"}, {"frequency_cm-1": 117, "symmetry": "Au", "relative_intensity": 9, "raman_active": false, "kinetic_energy": "Na 77%, O 16%"}, {"frequency_cm-1": 120, "symmetry": "Ag", "relative_intensity": null, "raman_active": true, "kinetic_energy": "Na 59%, O 16%, Zr 16%"}, {"frequency_cm-1": 130, "symmetry": "Ag", "relative_intensity": null, "raman_active": true, "kinetic_energy": "Na 40%, O 26%, Ge 24%"}, {"frequency_cm-1": 145, "symmetry": "Au", "relative_intensity": 0, "raman_active": false, "kinetic_energy": "O 61%, Ge 21%, Na 15%"}, {"frequency_cm-1": 149, "symmetry": "Au", "relative_intensity": 7, "raman_active": false, "kinetic_energy": "Na 45%, O 43%"}, {"frequency_cm-1": 160, "symmetry": "Ag", "relative_intensity": null, "raman_active": true, "kinetic_energy": "Na 46%, O 22%, Zr 18%"}, {"frequency_cm-1": 162, "symmetry": "Au", "relative_intensity": 0, "raman_active": false, "kinetic_energy": "Na 42%, O 40%, Ge 17%"}, {"frequency_cm-1": 163, "symmetry": "Ag", "relative_intensity": null, "raman_active": true, "kinetic_energy": "Na 58%, O 27%"}, {"frequency_cm-1": 171, "symmetry": "Ag", "relative_intensity": null, "raman_active": true, "kinetic_energy": "O 35%, Na 33%, Ge 23%"}, {"frequency_cm-1": 175, "symmetry": "Au", "relative_intensity": 2, "raman_active": false, "kinetic_energy": "Na 66%, O 23%"}, {"frequency_cm-1": 187, "symmetry": "Ag", "relative_intensity": null, "raman_active": true, "kinetic_energy": "Na 61%, O 25%"}, {"frequency_cm-1": 190, "symmetry": "Au", "relative_intensity": 2, "raman_active": false, "kinetic_energy": "Na 53%, O 26%, Ge 19%"}, {"frequency_cm-1": 193, "symmetry": "Au", "relative_intensity": 0, "raman_active": false, "kinetic_energy": "O 33%, Na 29%, Ge 27%"}, {"frequency_cm-1": 194, "symmetry": "Ag", "relative_intensity": null, "raman_active": true, "kinetic_energy": "O 40%, Na 26%, Zr 22%"}, {"frequency_cm-1": 201, "symmetry": "Au", "relative_intensity": 6, "raman_active": false, "kinetic_energy": "Na 38%, O 37%, Ge 23%"}, {"frequency_cm-1": 208, "symmetry": "Au", "relative_intensity": 6, "raman_active": false, "kinetic_energy": "O 55%, Ge 19%, Na 16%"}, {"frequency_cm-1": 212, "symmetry": "Ag", "relative_intensity": null, "raman_active": true, "kinetic_energy": "Na 36%, O 31%, Zr 19%"}, {"frequency_cm-1": 218, "symmetry": "Au", "relative_intensity": 7, "raman_active": false, "kinetic_energy": "O 63%, Na 25%"}, {"frequency_cm-1": 220, "symmetry": "Ag", "relative_intensity": null, "raman_active": true, "kinetic_energy": "O 53%, Na 32%"}, {"frequency_cm-1": 230, "symmetry": "Ag", "relative_intensity": null, "raman_active": true, "kinetic_energy": "Na 37%, O 26%, Ge 20%"}, {"frequency_cm-1": 235, "symmetry": "Au", "relative_intensity": 29, "raman_active": false, "kinetic_energy": "O 65%, Zr 19%", "motion": "bends Ge₂O₇ groups"}, {"frequency_cm-1": 241, "symmetry": "Au", "relative_intensity": 25, "raman_active": false, "kinetic_energy": "O 49%, Zr 32%"}, {"frequency_cm-1": 241, "symmetry": "Ag", "relative_intensity": null, "raman_active": true, "kinetic_energy": "Na 49%, O 23%, Zr 19%"}, {"frequency_cm-1": 249, "symmetry": "Au", "relative_intensity": 19, "raman_active": false, "kinetic_energy": "O 73%", "motion": "bends Ge₂O₇ groups"}, {"frequency_cm-1": 258, "symmetry": "Ag", "relative_intensity": null, "raman_active": true, "kinetic_energy": "Ge 54%, O 37%", "motion": "bends Ge₂O₇ groups"}, {"frequency_cm-1": 260, "symmetry": "Ag", "relative_intensity": null, "raman_active": true, "kinetic_energy": "O 54%, Ge 27%, Zr 18%", "motion": "bends Ge₂O₇ groups"}, {"frequency_cm-1": 264, "symmetry": "Au", "relative_intensity": 13, "raman_active": false, "kinetic_energy": "O 57%, Ge 30%", "motion": "bends Ge₂O₇ groups"}, {"frequency_cm-1": 277, "symmetry": "Au", "relative_intensity": 8, "raman_active": false, "kinetic_energy": "O 46%, Na 21%, Ge 19%"}, {"frequency_cm-1": 282, "symmetry": "Au", "relative_intensity": 20, "raman_active": false, "kinetic_energy": "O 48%, Zr 25%"}, {"frequency_cm-1": 295, "symmetry": "Au", "relative_intensity": 14, "raman_active": false, "kinetic_energy": "O 38%, Zr 37%, Ge 23%"}, {"frequency_cm-1": 297, "symmetry": "Ag", "relative_intensity": null, "raman_active": true, "kinetic_energy": "O 90%", "motion": "bends Ge₂O₇ groups"}, {"frequency_cm-1": 304, "symmetry": "Au", "relative_intensity": 51, "raman_active": false, "kinetic_energy": "O 67%, Ge 20%", "motion": "bends Ge₂O₇ groups"}, {"frequency_cm-1": 310, "symmetry": "Ag", "relative_intensity": null, "raman_active": true, "kinetic_energy": "O 79%", "motion": "bends Ge₂O₇ groups"}, {"frequency_cm-1": 323, "symmetry": "Ag", "relative_intensity": null, "raman_active": true, "kinetic_energy": "O 81%", "motion": "bends Ge₂O₇ groups"}, {"frequency_cm-1": 333, "symmetry": "Au", "relative_intensity": 15, "raman_active": false, "kinetic_energy": "O 85%", "motion": "bends Ge₂O₇ groups"}, {"frequency_cm-1": 342, "symmetry": "Ag", "relative_intensity": null, "raman_active": true, "kinetic_energy": "O 70%, Ge 21%", "motion": "bends Ge₂O₇ groups"}, {"frequency_cm-1": 345, "symmetry": "Au", "relative_intensity": 15, "raman_active": false, "kinetic_energy": "O 79%", "motion": "bends Ge₂O₇ groups"}, {"frequency_cm-1": 356, "symmetry": "Ag", "relative_intensity": null, "raman_active": true, "kinetic_energy": "O 70%, Ge 17%", "motion": "bends Ge₂O₇ groups"}, {"frequency_cm-1": 362, "symmetry": "Ag", "relative_intensity": null, "raman_active": true, "kinetic_energy": "O 75%, Ge 18%", "motion": "bends Ge₂O₇ groups"}, {"frequency_cm-1": 374, "symmetry": "Au", "relative_intensity": 5, "raman_active": false, "kinetic_energy": "O 58%, Ge 37%", "motion": "bends Ge₂O₇ groups"}, {"frequency_cm-1": 409, "symmetry": "Ag", "relative_intensity": null, "raman_active": true, "kinetic_energy": "O 69%", "motion": "bends Ge₂O₇ groups"}, {"frequency_cm-1": 419, "symmetry": "Ag", "relative_intensity": null, "raman_active": true, "kinetic_energy": "O 84%", "motion": "bends Ge₂O₇ groups"}, {"frequency_cm-1": 430, "symmetry": "Au", "relative_intensity": 31, "raman_active": false, "kinetic_energy": "O 80%, Ge 16%", "motion": "bends Ge₂O₇ groups"}, {"frequency_cm-1": 436, "symmetry": "Au", "relative_intensity": 35, "raman_active": false, "kinetic_energy": "O 67%, Ge 23%", "motion": "bends Ge₂O₇ groups"}, {"frequency_cm-1": 444, "symmetry": "Ag", "relative_intensity": null, "raman_active": true, "kinetic_energy": "O 65%, Ge 23%", "motion": "bends Ge₂O₇ groups"}, {"frequency_cm-1": 456, "symmetry": "Au", "relative_intensity": 3, "raman_active": false, "kinetic_energy": "O 83%, Ge 16%", "motion": "bends Ge₂O₇ groups"}, {"frequency_cm-1": 473, "symmetry": "Ag", "relative_intensity": null, "raman_active": true, "kinetic_energy": "O 83%", "motion": "bends Ge₂O₇ groups"}, {"frequency_cm-1": 556, "symmetry": "Au", "relative_intensity": 13, "raman_active": false, "kinetic_energy": "O 80%, Ge 19%", "motion": "stretches Ge–O symmetrically"}, {"frequency_cm-1": 580, "symmetry": "Ag", "relative_intensity": null, "raman_active": true, "kinetic_energy": "O 79%, Ge 19%", "motion": "stretches Ge–O symmetrically"}, {"frequency_cm-1": 698, "symmetry": "Ag", "relative_intensity": null, "raman_active": true, "kinetic_energy": "O 89%", "motion": "stretches Ge–O"}, {"frequency_cm-1": 707, "symmetry": "Au", "relative_intensity": 100, "raman_active": false, "kinetic_energy": "O 87%", "motion": "stretches Ge–O antisymmetrically"}, {"frequency_cm-1": 725, "symmetry": "Au", "relative_intensity": 94, "raman_active": false, "kinetic_energy": "O 87%", "motion": "stretches Ge–O antisymmetrically"}, {"frequency_cm-1": 733, "symmetry": "Ag", "relative_intensity": null, "raman_active": true, "kinetic_energy": "O 84%, Ge 16%", "motion": "stretches Ge–O antisymmetrically"}, {"frequency_cm-1": 744, "symmetry": "Ag", "relative_intensity": null, "raman_active": true, "kinetic_energy": "O 85%", "motion": "stretches Ge–O antisymmetrically"}, {"frequency_cm-1": 758, "symmetry": "Au", "relative_intensity": 32, "raman_active": false, "kinetic_energy": "O 86%", "motion": "stretches Ge–O antisymmetrically"}, {"frequency_cm-1": 764, "symmetry": "Ag", "relative_intensity": null, "raman_active": true, "kinetic_energy": "O 87%", "motion": "stretches Ge–O antisymmetrically"}, {"frequency_cm-1": 765, "symmetry": "Au", "relative_intensity": 84, "raman_active": false, "kinetic_energy": "O 88%", "motion": "stretches Ge–O antisymmetrically"}, {"frequency_cm-1": 805, "symmetry": "Ag", "relative_intensity": null, "raman_active": true, "kinetic_energy": "O 87%", "motion": "stretches Ge–O antisymmetrically"}, {"frequency_cm-1": 835, "symmetry": "Au", "relative_intensity": 52, "raman_active": false, "kinetic_energy": "O 94%", "motion": "stretches Ge–O"}, {"frequency_cm-1": 855, "symmetry": "Ag", "relative_intensity": null, "raman_active": true, "kinetic_energy": "O 96%", "motion": "stretches Ge–O"}, {"frequency_cm-1": 875, "symmetry": "Au", "relative_intensity": 9, "raman_active": false, "kinetic_energy": "O 97%", "motion": "stretches Ge–O"}, {"frequency_cm-1": 911, "symmetry": "Ag", "relative_intensity": null, "raman_active": true, "kinetic_energy": "O 97%", "motion": "stretches Ge–O"}, {"frequency_cm-1": 926, "symmetry": "Au", "relative_intensity": 21, "raman_active": false, "kinetic_energy": "O 90%", "motion": "stretches Ge–O antisymmetrically"}]}, "structure": {"cell": {"a": 5.641, "b": 6.65, "c": 9.157, "alpha": 70.23, "beta": 89.02, "gamma": 87.21}, "sites": [["Na", "2i", 0.2255, 0.4085, 0.1192], ["Na", "2i", 0.2699, 0.1571, 0.5055], ["Zr", "2i", 0.2678, 0.8014, 0.2771], ["Ge", "2i", 0.1977, 0.5529, 0.6644], ["Ge", "2i", 0.2755, 0.8536, 0.8561], ["O", "2i", 0.0471, 0.0202, 0.7532], ["O", "2i", 0.1021, 0.504, 0.3409], ["O", "2i", 0.2149, 0.5928, 0.8493], ["O", "2i", 0.2517, 0.7906, 0.5142], ["O", "2i", 0.2793, 0.7969, 0.0545], ["O", "2i", 0.4026, 0.3504, 0.6693], ["O", "2i", 0.4461, 0.0905, 0.2301]], "relaxed_in": "r²SCAN", "starting_structure": "a calculated one from the Materials Project"}, "ground_state": {"method": "r²SCAN", "program": "dft", "energy_above_hull_meV_per_atom": 0, "magnetic_order": "none"}, "notes_on_the_results": {"notes": ["The second strongest line, at 725 cm⁻¹, is 94% as strong as the strongest, so a small error could make them change places.", "The Born charges, as means over directions and each element's atoms, are 1.11 for Na, 5.43 for Zr, 3.48 for Ge and −2.09 for O. A line's dipole needn't follow from the mean Born charges, since their principal values run from −4.01 to −1.17 for O."]}, "run_times": {"this_property": ["r²SCAN DFPT Γ-point phonons, permittivity and Born charges with their ground state (24 atoms, 36 k-points, further k-points of its own for the field's response): 84 s on 16 vCPUs (Intel Xeon)."]}}